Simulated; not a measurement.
{"formula": "BeSiN2", "space_group": "I-42d", "property": "point defect", "of": {"defect": "Li on Be's site"}, "method": {"name": "HSE06 supercell at one k-point, with the atoms held where r²SCAN left them after a search in PBEsol, and corrected for its size", "program": "VASP 6.6.1, with our DFT code for the band gap and the permittivities, and pydefect 0.10.1 for the correction", "known_error": "Only two deep acceptors' levels were checked, which were 0.06 and 0.13 eV deeper than measured; it binds localised holes less deeply than our study in r²SCAN, by up to 2 eV in the widest gaps."}, "notes": ["Charges from +3 to −1 were calculated, in a supercell of 96 atoms whose images lie 9.5 Å apart. There, at one mean-value k-point, away from Γ, VASP relaxed 17 defect structures with PBEsol, and then, with r²SCAN, the best at each charge that the defect held. A relaxation stops, often at its first step in the second functional, once it is predicted to gain under 4 meV more in the first or 8 meV in the second, and that gain is counted. One that runs out of steps may have up to 50 meV left. The size correction (after Kumagai and Oba) uses a static permittivity of 8.2 to 8.4 by axis.", "Only the nearest neighbours are listed, so longer bonds may be left out.", "The remaining notes are on the crystal's structure and ground state.", "The gap in r²SCAN is typically 20 to 30% too narrow, by our tests."], "caution": "Some of these results are doubtful; see the notes after them.", "structure": {"cell": {"a": 4.051, "c": 8.116}, "sites": [["Be", "4a", 0, 0, 0], ["Si", "4b", 0, 0, 0.5], ["N", "8d", 0.2558, 0.25, 0.125]], "relaxed_in": "r²SCAN", "starting_structure": "a calculated one from the Alexandria database"}, "values": {"host_band_gap_eV": 4.87, "stable_charges": [0, -1], "further_charges_may_be_stable": true, "transition_levels": [{"charges": "0/-1", "above_valence_band_eV": 0.93, "below_conduction_band_eV": 3.93}]}, "ground_state": {"method": "r²SCAN", "program": "our DFT code", "energy_above_hull_meV_per_atom": 0, "magnetic_order": "none"}, "notes_on_the_results": {"notes": ["VASP then ran HSE06 on two of the defect's structures and on the perfect cell, with the atoms held. Those are the states that were stable in r²SCAN or might become so, and the hybrid hasn't tested any other charge. The valence-band top is the perfect cell's highest level, moved by r²SCAN's step from its k-point to the true top, and the gap of 4.9 eV is HSE06's by our DFT code.", "As the Fermi level rises through the gap, the defect's charge goes from 0 to −1. (0/−1) lies 0.93 eV above the valence-band top and 3.93 eV below the conduction-band bottom. No positive state was found to be stable in the gap (but no starting structure put a second hole into the first one's distortion).", "Counting from the valence-band top, the study from r²SCAN's energies, in the same gap, has (0/−1) at 1.35 eV. That study's energy at a charge of 0 isn't plain r²SCAN's, whose self-interaction tends to spread a carrier. The trapped hole's energy is taken from its orbital, as calculated in the same structure without that carrier.", "At a charge of −1, it has 4 N at 1.91 Å, where Be had 4 N at 1.77 Å. At a charge of 0, with one unpaired electron and 61% of the atoms' spin on one N, it has 4 N at 1.87 to 2.08 Å, where Be had 4 N at 1.77 Å.", "With self-interaction taken out, the study in r²SCAN traps a hole 1.35 eV from the valence-band top, at a charge of 0. Methods can differ by half an eV or more on such a carrier, even on one structure.", "HSE06 often makes so wide a gap too narrow, by a few tenths of an eV or, in the widest, by over 2 eV, so levels may lie further from one edge or both than is given, and one just inside the true gap may be missed.", "Another form of this crystal is 2 meV per atom lower, so this one may be unstable to a distortion that this supercell can't hold."]}, "run_times": {"this_property": ["Our DFT code, r²SCAN single point (8 atoms, 128 k-points): 5 s on 4 vCPUs (Intel Xeon).", "Our DFT code, HSE06 single point with band energies (8 atoms, 75 k-points, bands at 1 k-point): 8 s on 16 vCPUs (Intel Xeon).", "Our DFT code, r²SCAN single point with band energies (8 atoms, 245 k-points, bands at 4 k-points): 5 s on 4 vCPUs (Intel Xeon).", "Our DFT code, r²SCAN DFPT Γ-point phonons, permittivity and Born charges with their ground state (8 atoms, 128 k-points, further k-points of its own for the field's response): 17 s on 4 vCPUs (AMD EPYC).", "pydefect, finite-size charge corrections, 25 runs: 2 to 4 s each on 4 vCPUs, summing to 57 s.", "Its runs, timed or not, include those on the perfect crystal, and the semilocal search for the defect's structures."]}}